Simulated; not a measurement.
{"formula": "S", "space_group": "R-3", "property": "relaxed structure and ground state", "method": {"name": "r²SCAN+D4", "program": "dft", "in_general": "The crystal is relaxed with density functional theory in a plane-wave PAW code, using r²SCAN+D4, with spin. That is r²SCAN, a meta-GGA functional, with the D4 correction for dispersion forces. DFT starts from a learned potential's guess (PET-MAD or PET-OMat) where that lies near the starting structure, and from the starting structure too where the guess goes far. A few collinear magnetic orders are tried wherever a moment survives, and the relaxation keeps the starting symmetry unless such an order lowers it. All this is at 0 K, for perfectly ordered crystals, without zero-point energy, spin–orbit coupling or a Hubbard U. D4 adds an attraction between pairs of atoms, whose strength goes by their elements, their numbers of neighbours and their estimated charges, and a term for triples. For many elements the pairs' strength can change abruptly with the number of neighbours, which put steps of up to 40 meV per atom in the energies of their measured crystals as we scaled the cells. Such steps turned up with Be, Na, Mg, K, Ca, Cr, Mn, Fe, Co, Ni, Rb, Sr, Tc, Ru, Pd, In, Sn, Cs, Ba, Eu, Re, Os, Tl and Pb, though seldom with some of them. Smaller ones, of up to about 7 meV per atom, also turned up with some of the other elements, most often Mo and W."}, "values": {"volume_Å3_per_atom": 23.57, "density_g_per_cm3": 2.26, "formation_energy_eV_per_atom": 0.044, "band_gap_eV": 2.17, "least_direct_gap_eV": 2.27, "magnetic_order": "none"}, "structure": {"cell": {"a": 10.761, "c": 4.232}, "sites": [["S", "18f", 0.0424, 0.1909, 0.1046]], "relaxed_in": "r²SCAN+D4", "starting_structure": "a measured one from the Crystallography Open Database", "before_relaxation": {"space_group": "R-3", "cell": {"a": 10.818, "c": 4.28}, "sites": [["S", "18f", 0.0428, 0.1882, 0.1055]]}}, "measured": ["Measured at an unlisted temperature: a = 10.818 Å and c = 4.280 Å (Donohue et al., Journal of the American Chemical Society, 1961; COD 9012311). The relaxed volume is 2.2% smaller. In the measured cell, the relaxed fractional coordinates put every atom within 0.04 Å of its measured place."], "notes_on_the_results": {"notes": ["Relaxed S: space group R-3, 6 atoms in the primitive cell, 23.57 Å³ per atom, 2.26 g/cm³", "Neighbours: S has 2 S at 2.07 Å (103° apart).", "The strongest bonds, judged by their lengths, form separate S₆ groups, and the shortest contact between those is S–S at 3.43 Å.", "Formation energy: 0.044 eV per atom, from orthorhombic S₈ (space group Fddd).", "Magnetism: no moments survive from a start with parallel spins.", "Band gap (r²SCAN+D4): 2.17 eV, indirect, from the zone-boundary point k = (0, 1, 0.5) to a point near k = (0.49, −0.44, 0.15). The least direct gap is 2.27 eV, at the zone-boundary point k = (0, 1, 0.5). Here k is in the reciprocal axes of the conventional cell."]}, "run_times": {"this_calculation": ["r²SCAN+D4 single point (6 atoms, 56 k-points, spin-polarised): 5 s on 4 vCPUs (Intel Xeon).", "r²SCAN+D4 relaxation (6 atoms, 56 k-points, 10 steps): 9 s on 4 vCPUs (Intel Xeon).", "r²SCAN+D4 relaxation (6 atoms, 320 k-points, 2 steps): 5 s on 16 vCPUs (Intel Xeon).", "r²SCAN+D4 single point with band energies, 3 runs (6 atoms, 112 k-points): from 4 s (bands at 38 k-points) to 7 s (bands at 79 k-points) on 4 vCPUs (Intel Xeon), summing to 17 s.", "Together these used 3.4 vCPU-minutes."]}}